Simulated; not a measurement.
{"formula": "Ag7SeS3", "space_group": "Cm", "property": "electric field gradients and quadrupole couplings", "method": {"name": "r²SCAN", "program": "dft", "known_error": "In our tests on 74 crystals, 83 quadrupole couplings of various elements lay typically 10% from the measured ones, and within 25% four times in five, though small ones can be far off."}, "notes": ["The gradients are for atoms at rest. Vzz is the tensor's principal value of largest size. A coupling is the size of eQVzz/h, for the isotope's tabulated quadrupole moment Q (Stone, IAEA, INDC(NDS)-0833, 2021). A site's number counts its element's sites in the structure's order."], "caution": "Some of these results are doubtful; see the notes after them.", "values": {"sites": {"Ag1": {"Vzz_1e21_V_per_m2": 11.9, "asymmetry": 0.21}, "Ag2": {"Vzz_1e21_V_per_m2": -10.8, "asymmetry": 0.43}, "Ag3": {"Vzz_1e21_V_per_m2": 11.7, "asymmetry": 0.22}, "Ag4": {"Vzz_1e21_V_per_m2": 9.92, "asymmetry": 0.79}, "Ag5": {"Vzz_1e21_V_per_m2": -7.83, "asymmetry": 0.96}, "Se": {"Vzz_1e21_V_per_m2": 6.87, "asymmetry": 0.24}, "S1": {"Vzz_1e21_V_per_m2": 4.51, "asymmetry": 0.76, "Vzz_axis": "along b", "isotope": "33S", "quadrupole_coupling_size_MHz": 7.58, "highest_NQR_line_MHz": 4.14}, "S2": {"Vzz_1e21_V_per_m2": -1.22, "asymmetry": 0.75, "Vzz_axis": "at 86° to its shortest bond (to Ag)", "isotope": "33S", "quadrupole_coupling_size_MHz": 2.04, "highest_NQR_line_MHz": 1.11}}}, "structure": {"cell": {"a": 8.978, "b": 8.04, "c": 7.447, "beta": 122.19}, "sites": [["Ag", "2a", 0, 0, 0], ["Ag", "2a", 0.1059, 0, 0.4555], ["Ag", "2a", 0.4977, 0, 0.0335], ["Ag", "4b", 0.3069, 0.288, 0.1426], ["Ag", "4b", 0.4955, 0.2127, 0.619], ["Se", "2a", 0.7903, 0, 0.4012], ["S", "2a", 0.3085, 0, 0.3218], ["S", "4b", 0.3192, 0.2433, 0.8185]], "relaxed_in": "r²SCAN", "starting_structure": "a calculated one from the Alexandria database"}, "ground_state": {"method": "r²SCAN", "program": "dft", "energy_above_hull_meV_per_atom": 41, "magnetic_order": "none"}, "notes_on_the_results": {"notes": ["By Löwdin's projections, S1's p orbital along the axis of Vzz holds 1.58 electrons, and the two across it 1.68 each on average; S2's p orbital along the axis of Vzz holds 1.65 electrons, and the two across it 1.65 each on average. These counts move charge from anions to cations, so they compare only between sites with like neighbours, and to about 0.03 electron. In our tests an imbalance of under 0.2 electron followed the gradient poorly.", "At Ag1, Ag2, Ag3, Ag4, Ag5 and Se, a coarser mesh of k-points may change the gradient by up to a quarter, or by 0.04 × 10²¹ V/m² where it is small.", "Where the asymmetry is near 1, Vzz's sign and axis say little."]}, "run_times": {"this_property": ["r²SCAN single point with electric field gradients, 2 runs (11 atoms): 18 s (384 k-points) and 39 s (864 k-points) on 16 vCPUs (AMD EPYC).", "r²SCAN single point (11 atoms, 384 k-points): 30 s on 16 vCPUs (AMD EPYC).", "Together these used 23 vCPU-minutes."]}}